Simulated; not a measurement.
{"formula": "Cu6FeGeS8", "space_group": "F-43m", "property": "magnetocrystalline anisotropy and orbital moments", "method": {"name": "r²SCAN with spin–orbit coupling, by second variation with a local stand-in for r²SCAN's exchange–correlation kernel in the spins' response", "program": "dft", "known_error": "We haven't tested its orbital moments against measurements."}, "notes": ["Orbital moments are means over a site's atoms, within atomic spheres, in second variation, and positive where parallel to the atom's spin.", "The finest k-mesh has 125 points, with 159 empty bands and a smearing of 0.1 eV.", "An element's sites are numbered as they come in the structure.", "The remaining notes are on the crystal's structure and ground state.", "Without a U, r²SCAN can turn an insulating sulfide or selenide with moments into a metal, as r²SCAN did GaV₄S₈ in our tests, though most such metals had no gap in HSE06 either.", "r²SCAN can give a metal moments that are too large, or that the real one lacks, and can choose the wrong order."], "values": {"anisotropy_constant_MJ_per_m3": null, "spin_magnetisation_T": 0.1, "orbital_moments_μB": {"spins along a": {"Cu": 0.015, "Fe": 0.03, "S1": -0.003}}}, "structure": {"cell": {"a": 10.447}, "sites": [["Cu", "24f", 0.2455, 0, 0], ["Fe", "4c", 0.25, 0.25, 0.25], ["Ge", "4d", 0.75, 0.75, 0.75], ["S", "16e", 0.1268, 0.1268, 0.1268], ["S", "16e", 0.6254, 0.6254, 0.6254]], "relaxed_in": "r²SCAN", "starting_structure": "a calculated one from the Materials Project"}, "ground_state": {"method": "r²SCAN", "program": "dft", "energy_above_hull_meV_per_atom": 6, "magnetic_order": "ferromagnetic"}, "notes_on_the_results": {"notes": ["Spin–orbit coupling is added to the collinear state by second variation. In r²SCAN the spin moments within atomic spheres are Cu −0.13, Fe 3.23, S2 −0.06 μB.", "The crystal and its order are cubic, so to second order in the coupling no direction is favoured. The fourth-order constant that is left isn't calculated. In a metal it is usually some hundredths of a MJ/m³, but can be much more where an atom has a large orbital moment."]}, "run_times": {"this_property": ["r²SCAN single point with force-theorem magnetic anisotropy (16 atoms, 5×5×5 k-mesh, spin-polarised): 2.1 min on 4 vCPUs (AMD EPYC)."]}}